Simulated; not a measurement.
{"material": "amorphous SiO₂/largely crystalline HfO₂ with an oxide layer of 75% Sr and 25% Eu", "family": "dipole layers between amorphous silica and largely crystalline hafnia", "design": {"dopant": "Eu", "codopant": "Sr", "share": 75}, "added_cations_1e14_per_cm2": {"Eu": 1.81, "Sr": 5.44}, "method": "Learned potentials made this structure. NEP89 quenched the two films, and PET-MAD relaxed them, and then, with every mass set to 25 u, melted the middle of the stack at 5000 K, held it at 3200 K for 4.5 ps, cooled it to 1400 K in 9 ps and then to 100 K, and relaxed it. r²SCAN in VASP at 420 eV (PAW, Γ point, dipole correction) then relaxed it for up to 12 steps, towards 0.12 eV/Å. Atoms tagged 0 stayed where the potentials put them, and those tagged 2 moved as one body. A threshold shift is the vacuum step of a blank, which is the same stack with a layer of HfO₂, less this stack's. The learned potential is poor for open 4f shells, so it melted Y in place of Eu, and only the DFT relaxation tells the two apart. There Eu is trivalent, with its 4f electrons held in the core, so their levels are left out of the gap. Our DFT code has no PAW file of Eu, Gd or Yb with 4f in the core, so VASP calculated these cells. The undoped ones are our DFT code's.", "check_against_measurements": "This method missed its check: for six elements, differences between mean shifts were 0.32 V off, where 0.25 was allowed and predicting no change gives 0.44. That supports a large change's direction, and not its size. The other quantities are unchecked. No measured shift was compared for Eu. Measured with Sr alone, in other stacks: the most negative of five caps of unknown dose (Kirsch et al., Applied Physics Letters, 2008), whose shifts were 0.25 to 0.6 V in size (Sivasubramani et al., VLSI Symposium 2007).", "limits": "There is no silicon channel, gate metal or fixed charge, and the layer was put at the interface by hand. The potentials have no explicit long-range electrostatics. PET-MAD's energies favour large dipoles more than r²SCAN's do, so it probably exaggerates differences between layers. The slab's free faces can set its gap. The melt's height is fixed by an assumed volume for each oxide, which the added thickness mostly repeats.", "note": "This is one small glass. Its step scatters from glass to glass by 0.6 to 1.2 V, depending on the layer, so only the mean of many is a prediction. A state's shares are of its weight inside VASP's PAW spheres, and another division would give other shares.", "zero_of_the_shifts": "The blank only adds HfO₂ to HfO₂, which should shift nothing, yet its vacuum step lies 0.26 ± 0.05 V from that of the stack with no layer, for an unknown cause. So the zero of these shifts is unsure by about that much, and those from the blank were mostly more negative than the measured ones.", "threshold_shift_of_all_cells_V": {"mean": -1.008, "standard_error": 0.083, "cells": 128, "mean_from_the_stack_with_no_layer": -0.743}, "r2SCAN": {"vacuum_step_hafnia_less_silica_eV": -0.291, "slab_gap_eV": 3.934, "highest_filled_state_shares": {"Si": 0.0, "O": 0.95, "Hf": 0.01, "Sr": 0.02, "Eu": 0.02}, "lowest_empty_state_shares": {"Si": 0.27, "O": 0.6, "Hf": 0.03, "Sr": 0.08, "Eu": 0.02}, "threshold_shift_V": -1.8, "largest_force_left_eV_per_angstrom": 0.1, "dopants": {"Eu": {"effective_coordination_number": 5.44, "oxygen_bond_angstrom": 2.324, "share_of_its_oxygens_on_Si": 0.64, "share_of_its_oxygens_on_Hf": 0.36}, "Sr": {"effective_coordination_number": 5.14, "oxygen_bond_angstrom": 2.494, "share_of_its_oxygens_on_Si": 0.73, "share_of_its_oxygens_on_Hf": 0.35}}, "Si_O_Si_bridges": 40, "oxygens_on_one_Si": 16, "O_O_bonds": 0}, "structure_from_the_learned_potentials": {"cell_angstrom": [10.5, 10.5, 29.0], "elements": "Si O Si Si Si O O O O Si O O Si O O O O O Si O O Si O O Si Si O Si O Si O O O O Si O O Si O Si O O O Si Si O Si Si Si O Si O O O Si O O O O O O O O Si O O O O O Si O O O Hf Hf Hf Hf Hf Hf O Hf O Hf O O O O O Hf Hf O O O O Hf O O O Hf O O O O O Hf O O O O Hf Hf Hf Hf O O O O O O O O Hf O Hf O O O Hf O O O O Hf O O O O Hf O Hf O O Hf O O Sr Eu Sr Sr Sr O O O O Sr O O O Eu Sr O", "tags": "11110110001110111110001100100110001001000111100100111100011001000011011112122121111121212221122221111212121121221211221111211221112211222222122211111111111111111", "positions_angstrom": [[7.154, 9.882, 13.088], [6.093, 1.464, 10.028], [9.779, 9.772, 16.382], [2.134, 7.033, 9.341], [8.864, 7.868, 6.264], [9.679, 2.943, 13.641], [1.3, 5.667, 9.708], [5.533, 2.681, 6.601], [7.373, 4.471, 5.961], [2.384, 2.802, 8.817], [4.299, 1.293, 12.702], [0.372, 5.088, 14.582], [5.811, 5.293, 14.095], [10.433, 10.126, 8.492], [4.322, 10.144, 10.508], [8.76, 1.324, 9.668], [7.791, 5.809, 9.482], [3.516, 1.917, 9.606], [7.927, 7.438, 9.385], [9.747, 3.645, 5.312], [7.304, 3.575, 8.405], [9.928, 2.061, 5.692], [6.216, 5.832, 12.411], [9.124, 7.983, 10.226], [4.35, 5.27, 8.721], [6.373, 3.944, 7.112], [1.974, 7.913, 10.713], [0.784, 9.171, 7.48], [3.167, 4.187, 8.602], [0.612, 4.398, 10.463], [1.994, 3.071, 13.794], [6.188, 0.344, 5.582], [8.029, 0.079, 7.428], [1.421, 7.861, 8.166], [0.578, 3.775, 13.653], [2.064, 2.247, 7.354], [4.922, 0.519, 7.935], [5.576, 6.588, 11.103], [10.311, 8.581, 6.343], [8.949, 4.845, 6.094], [3.718, 6.763, 8.801], [4.202, 7.195, 11.674], [7.277, 4.658, 14.435], [8.523, 4.524, 8.917], [4.72, 0.815, 9.493], [1.906, 10.106, 6.797], [2.13, 1.106, 6.22], [7.564, 1.485, 10.797], [5.07, 1.144, 6.435], [5.334, 5.141, 7.453], [4.368, 10.308, 12.171], [5.621, 9.437, 12.679], [7.46, 2.852, 11.596], [2.091, 7.393, 13.43], [7.746, 10.481, 5.822], [3.649, 1.097, 5.637], [9.071, 6.394, 5.589], [5.134, 5.237, 10.162], [0.619, 4.517, 12.048], [9.815, 1.931, 7.322], [0.899, 1.515, 5.222], [7.089, 0.553, 14.158], [9.45, 4.824, 7.651], [9.256, 0.728, 8.26], [8.181, 7.773, 7.749], [7.981, 8.925, 5.382], [5.224, 6.41, 15.063], [6.434, 7.635, 10.185], [8.751, 1.072, 5.105], [2.831, 7.891, 12.107], [9.531, 4.159, 10.113], [1.211, 3.015, 9.858], [1.936, 1.172, 20.233], [7.111, 9.173, 23.466], [1.974, 7.756, 18.355], [8.861, 6.589, 22.367], [5.359, 1.338, 22.364], [3.512, 5.136, 19.684], [5.359, 6.587, 22.368], [8.827, 6.453, 20.271], [7.246, 5.108, 19.662], [5.355, 0.729, 20.158], [8.762, 2.344, 18.233], [2.26, 7.846, 16.342], [1.858, 10.468, 23.835], [9.149, 3.996, 19.465], [0.114, 5.181, 21.888], [0.235, 9.504, 17.757], [0.11, 9.176, 23.467], [1.859, 6.588, 22.371], [0.107, 10.43, 21.883], [0.059, 6.641, 18.232], [9.091, 0.732, 16.427], [3.608, 10.425, 21.88], [0.11, 3.924, 23.469], [7.111, 2.451, 22.077], [1.858, 2.774, 23.892], [3.8, 8.654, 18.687], [8.714, 7.815, 18.504], [4.037, 3.352, 19.004], [8.853, 1.188, 20.216], [8.861, 8.025, 23.894], [1.664, 9.174, 19.848], [5.359, 10.466, 23.837], [7.249, 10.31, 19.793], [0.111, 7.706, 22.076], [2.57, 3.14, 16.538], [5.586, 2.344, 16.193], [8.858, 10.467, 23.841], [3.478, 10.267, 19.758], [8.861, 1.338, 22.366], [3.61, 9.174, 23.465], [0.168, 0.042, 19.656], [1.86, 8.028, 23.895], [3.255, 6.107, 17.995], [7.524, 6.186, 17.997], [7.112, 10.424, 21.881], [3.609, 7.7, 22.079], [6.857, 8.657, 18.817], [7.153, 0.969, 18.175], [3.17, 0.046, 15.199], [5.408, 2.071, 18.087], [0.109, 2.458, 22.074], [2.158, 2.459, 18.283], [1.898, 6.472, 20.239], [7.111, 7.7, 22.078], [8.857, 5.216, 23.838], [2.085, 9.05, 14.836], [9.082, 9.226, 19.88], [0.228, 1.704, 18.377], [5.36, 2.774, 23.891], [3.606, 5.173, 21.885], [0.106, 5.309, 19.775], [5.382, 5.953, 20.097], [7.107, 5.174, 21.883], [3.609, 2.451, 22.077], [5.358, 5.215, 23.841], [3.608, 3.922, 23.468], [8.861, 2.775, 23.894], [1.857, 1.34, 22.363], [6.765, 3.389, 18.856], [5.36, 8.025, 23.891], [7.11, 3.922, 23.466], [1.86, 5.217, 23.848], [7.79, 0.139, 11.673], [8.547, 4.863, 12.366], [7.977, 2.278, 15.004], [2.723, 5.423, 15.38], [5.01, 3.272, 11.682], [5.358, 7.415, 17.324], [3.582, 0.949, 18.123], [1.614, 4.063, 19.394], [2.989, 9.471, 12.573], [8.133, 8.646, 13.268], [8.996, 5.731, 15.936], [8.751, 3.458, 16.679], [0.197, 9.589, 15.015], [4.685, 4.143, 13.872], [3.712, 2.103, 14.865], [9.915, 9.254, 11.942], [8.799, 8.441, 16.571]]}, "structure_after_r2SCAN": {"cell_angstrom": [10.5, 10.5, 29.0], "elements": "Si O Si Si Si O O O O Si O O Si O O O O O Si O O Si O O Si Si O Si O Si O O O O Si O O Si O Si O O O Si Si O Si Si Si O Si O O O Si O O O O O O O O Si O O O O O Si O O O Hf Hf Hf Hf Hf Hf O Hf O Hf O O O O O Hf Hf O O O O Hf O O O Hf O O O O O Hf O O O O Hf Hf Hf Hf O O O O O O O O Hf O Hf O O O Hf O O O O Hf O O O O Hf O Hf O O Hf O O Sr Eu Sr Sr Sr O O O O Sr O O O Eu Sr O", "tags": "11110110001110111110001100100110001001000111100100111100011001000011011112122121111121212221122221111212121121221211221111211221112211222222122211111111111111111", "positions_angstrom": [[7.237, 9.886, 13.121], [6.11, 1.489, 10.038], [10.133, 9.942, 16.25], [2.136, 7.022, 9.322], [8.864, 7.868, 6.264], [9.904, 3.027, 13.556], [1.276, 5.658, 9.599], [5.533, 2.681, 6.601], [7.373, 4.471, 5.961], [2.384, 2.802, 8.817], [4.436, 1.288, 12.632], [0.65, 5.159, 14.516], [6.034, 5.421, 14.044], [10.433, 10.126, 8.492], [4.389, 10.116, 10.484], [8.754, 1.327, 9.66], [7.863, 5.822, 9.515], [3.521, 1.909, 9.6], [7.983, 7.456, 9.38], [9.747, 3.645, 5.312], [7.304, 3.575, 8.405], [9.928, 2.061, 5.692], [6.359, 5.891, 12.339], [9.18, 8.019, 10.215], [4.35, 5.27, 8.721], [6.373, 3.944, 7.112], [2.004, 7.865, 10.722], [0.784, 9.171, 7.48], [3.167, 4.187, 8.602], [0.638, 4.401, 10.411], [2.242, 3.142, 13.648], [6.188, 0.344, 5.582], [8.029, 0.079, 7.428], [1.421, 7.861, 8.166], [0.813, 3.851, 13.581], [2.064, 2.247, 7.354], [4.922, 0.519, 7.935], [5.673, 6.604, 11.044], [10.311, 8.581, 6.343], [8.949, 4.845, 6.094], [3.718, 6.763, 8.801], [4.291, 7.196, 11.6], [7.509, 4.838, 14.4], [8.534, 4.512, 8.925], [4.746, 0.826, 9.496], [1.906, 10.106, 6.797], [2.13, 1.106, 6.22], [7.58, 1.502, 10.814], [5.07, 1.144, 6.435], [5.334, 5.141, 7.453], [4.479, 10.293, 12.143], [5.715, 9.415, 12.676], [7.493, 2.88, 11.605], [2.278, 7.355, 13.43], [7.746, 10.481, 5.822], [3.649, 1.097, 5.637], [9.071, 6.394, 5.589], [5.194, 5.249, 10.124], [0.761, 4.609, 11.974], [9.815, 1.931, 7.322], [0.899, 1.515, 5.222], [7.176, 0.524, 14.219], [9.45, 4.824, 7.651], [9.256, 0.728, 8.26], [8.181, 7.773, 7.749], [7.981, 8.925, 5.382], [5.452, 6.59, 14.953], [6.48, 7.672, 10.108], [8.751, 1.072, 5.105], [2.927, 7.862, 12.074], [9.56, 4.117, 10.095], [1.212, 2.992, 9.85], [2.429, 1.402, 20.103], [7.623, 9.418, 23.326], [2.473, 7.958, 18.252], [9.373, 6.834, 22.227], [5.871, 1.582, 22.224], [4.019, 5.387, 19.573], [5.871, 6.831, 22.228], [9.323, 6.699, 20.146], [7.734, 5.354, 19.557], [5.845, 0.978, 20.003], [9.228, 2.605, 18.16], [2.542, 7.957, 16.239], [2.37, 10.713, 23.696], [9.648, 4.268, 19.31], [0.626, 5.425, 21.748], [0.59, 9.724, 17.624], [0.622, 9.42, 23.327], [2.371, 6.832, 22.232], [0.618, 10.674, 21.743], [0.546, 6.885, 18.142], [9.483, 0.907, 16.253], [4.12, 10.669, 21.74], [0.622, 4.168, 23.329], [7.623, 2.695, 21.937], [2.369, 3.018, 23.752], [4.273, 8.927, 18.494], [9.202, 8.052, 18.416], [4.511, 3.612, 18.871], [9.348, 1.43, 20.094], [9.373, 8.269, 23.754], [2.15, 9.432, 19.669], [5.871, 10.71, 23.697], [7.748, 10.554, 19.674], [0.623, 7.951, 21.937], [2.852, 3.335, 16.467], [5.96, 2.522, 16.145], [9.37, 10.711, 23.701], [3.959, 10.502, 19.616], [9.373, 1.583, 22.226], [4.122, 9.418, 23.325], [0.638, 0.268, 19.521], [2.372, 8.272, 23.755], [3.767, 6.357, 17.892], [7.987, 6.43, 17.905], [7.624, 10.668, 21.741], [4.121, 7.944, 21.939], [7.352, 8.9, 18.73], [7.648, 1.224, 18.067], [3.492, 0.049, 15.137], [5.882, 2.305, 18.058], [0.621, 2.702, 21.934], [2.609, 2.7, 18.254], [2.404, 6.728, 20.106], [7.623, 7.945, 21.938], [9.369, 5.46, 23.698], [2.361, 9.115, 14.721], [9.568, 9.473, 19.775], [0.69, 1.931, 18.269], [5.872, 3.018, 23.751], [4.118, 5.417, 21.745], [0.602, 5.558, 19.663], [5.881, 6.19, 19.986], [7.619, 5.419, 21.743], [4.121, 2.695, 21.937], [5.87, 5.46, 23.701], [4.12, 4.167, 23.328], [9.373, 3.019, 23.754], [2.369, 1.584, 22.223], [7.245, 3.622, 18.804], [5.872, 8.27, 23.752], [7.622, 4.166, 23.326], [2.372, 5.461, 23.708], [7.833, 0.169, 11.702], [8.68, 4.874, 12.328], [8.17, 2.346, 14.981], [3.003, 5.567, 15.339], [5.001, 3.336, 11.696], [5.859, 7.711, 17.137], [4.048, 1.211, 18.011], [2.115, 4.318, 19.324], [3.094, 9.452, 12.539], [8.232, 8.654, 13.277], [9.294, 5.9, 15.821], [9.097, 3.636, 16.576], [0.495, 9.704, 14.851], [4.925, 4.241, 13.88], [3.986, 2.17, 14.892], [10.01, 9.276, 11.97], [9.157, 8.616, 16.46]]}, "run_times": ["melt and quench of 2 cells with the learned potential PET-MAD, 64 runs (161 atoms): 1,931 to 5,747 s each on 4 vCPUs (AMD EPYC, Intel Xeon).", "r²SCAN relaxation in VASP, 128 runs (161 atoms): 1,063 to 5,224 s each on 16 vCPUs (AMD EPYC, Intel Xeon).", "HSE06 single point in VASP, 4 runs (161 atoms): 1,303 to 2,457 s each on 16 vCPUs (AMD EPYC, Intel Xeon)."]}